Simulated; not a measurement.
{"formula": "CoAl3", "space_group": "Pnma", "property": "relaxed structure and formation energy", "method": {"name": "r²SCAN", "program": "dft", "known_error": "On alloys and other crystals with few anions or none in our tests, it missed measured formation enthalpies by 0.05 eV per atom and volumes by 1.5% on average. Its competing phases and elements may have used one too. Put on one zero, their energies agreed within 0.13 meV per atom in nine of ten, but about one magnetic run in fifty ended in another state."}, "notes": ["A learned potential took the relaxation's first steps, and DFT finished it. No distortion of lower symmetry was looked for, except any that an order of spins or orbitals brings, so the crystal may be unstable against one.", "The hull is built from a list of measured and predicted phases of these elements, in the same method. Most of those were relaxed by a learned potential and then loosely by DFT, which in a few left the potential's cell as it was.", "In our tests the cohesive energies of 22 transition metals missed by 0.4 eV per atom on average, and a compound carries its elements' errors in proportion.", "The states at the Fermi level are averaged over about 0.1 eV.", "A label such as Al1 counts that element's sites, in the structure's order.", "The formation energy is relative to ferromagnetic fcc Co (lower in r²SCAN than its usual form) and fcc Al.", "r²SCAN puts the magnetic metals Cr, Fe and Co too low in energy beside many of their compounds, so one that has been made can seem unstable, most of all where that element is among its competing phases. In our tests, the formation energies of CoSb, Co₂P, Zr₂Co, HfCo₂, FeGe, FeSi and Cr₃Si lay about 0.1 to 0.2 eV per atom above measured ones, but those of Pt's alloys with Cr or Fe (CrPt₃, FePt, FePt₃ and Fe₃Pt) lay about as far below."], "caution": "Some of these results are doubtful; see the notes after them.", "values": {"formation_energy_eV_per_atom": -0.35, "energy_above_hull_meV_per_atom": 16, "cohesive_energy_eV_per_atom": 4.23, "band_gap_eV": 0.0, "states_at_fermi_level_per_eV_per_atom": 0.24, "unenhanced_sommerfeld_coefficient_mJ_per_K2_per_mol_of_atoms": 0.56, "density_g_per_cm3": 4.14, "volume_Å3_per_atom": 14.03, "magnetic_order": "none", "dimensions_of_bonding": 3, "is_polar": false, "nearest_neighbours_Å": {"Co–Al": 2.42}, "neighbours": {"Co": "9 Al at 2.42 to 2.52 Å", "Al1": "3 Co (1 at 2.42, 1 at 2.45 and 1 at 2.52 Å) and 8 Al at 2.75 to 3.05 Å", "Al2": "3 Co (1 at 2.44, 1 at 2.45 and 1 at 2.48 Å) and 8 Al at 2.63 to 3.05 Å"}, "shortest_distances_of_other_pairs_Å": {"Co–Co": 3.81}, "lowest_mixture_of_other_formulas": [{"formula": "Co2Al5", "space_group": "P6_3/mmc", "share_of_atoms": 0.656, "formation_energy_eV_per_atom": -0.408, "structure_is_from": "the Materials Project"}, {"formula": "Co2Al9", "space_group": "P2_1/c", "share_of_atoms": 0.344, "formation_energy_eV_per_atom": -0.283, "structure_is_from": "the Materials Project"}], "energy_above_that_mixture_meV_per_atom": 15}, "measured": ["Measured on CoAl3 (phase not stated): formation enthalpy -36.4 kcal/mol (298 K).", "Measured on CoAl3 (phase not stated): formation enthalpy -36.4 kcal/mol, or -0.395 eV/atom (298 K)."], "structure": {"cell": {"a": 6.827, "b": 7.348, "c": 4.475}, "sites": [["Co", "4c", 0.136, 0.25, 0.0609], ["Al", "4c", 0.4834, 0.25, 0.9269], ["Al", "8d", 0.1682, 0.5675, 0.9097]], "relaxed_in": "r²SCAN", "before_relaxation": {"source": "a calculated one from the Alexandria database", "space_group": "Pnma", "cell": {"a": 6.792, "b": 7.372, "c": 4.61}, "sites": [["Co", "4c", 0.132, 0.25, 0.0668], ["Al", "4c", 0.4822, 0.25, 0.9168], ["Al", "8d", 0.1683, 0.5626, 0.8919]]}}, "notes_on_the_results": {"notes": ["The crystal lies 16 meV per atom above another structure of this formula, one built by analogy with a form of IrAl₃, in space group P6_3/mmc. That structure has a formation energy of −0.366 eV per atom and 13.7 Å³ per atom, and is listed with 8 atoms in its primitive cell. On its own mesh of k-points, that structure's gap is zero in r²SCAN.", "The relaxed crystal is itself among the listed phases, one built by analogy with a form of NiAl₃.", "No lower state came from starting with parallel or opposed spins.", "It has no gap, as the valence and conduction bands overlap, by at least 0.51 eV."]}, "run_times": {"relaxation_and_ground_state": ["The learned potential PET-OMat, first guess at the structure, which DFT may not use (16 atoms): 8 s on 4 vCPUs (AMD EPYC).", "r²SCAN single point, 3 runs (16 atoms): from 8 s (144 k-points, light settings) to 13 s (54 k-points, spin-polarised) on 4 vCPUs (AMD EPYC), summing to 29 s.", "r²SCAN single point, 9 runs: from 7 s (16 atoms, 144 k-points, spin-polarised, light settings) to 13 s (32 atoms, 80 k-points, spin-polarised, light settings) on 16 vCPUs (AMD EPYC), summing to 85 s.", "r²SCAN relaxation (16 atoms, 200 k-points, 6 steps): 11 s on 16 vCPUs (AMD EPYC).", "r²SCAN single point with band energies, 4 runs (16 atoms, 192 k-points): from 6 s (bands at 64 k-points) to 17 s (bands at 572 k-points) on 16 vCPUs (AMD EPYC), summing to 43 s.", "Together these used 40 vCPU-minutes."]}}